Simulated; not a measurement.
{"formula": "Ti2VO4", "space_group": "Fdd2", "property": "magnetic ordering temperature, exchange couplings and magnons", "method": {"name": "r²SCAN+U (U = 1.4 eV on Ti and 1 eV on V) fit to collinear orders' energies, with a classical Monte Carlo", "program": "The DFT code and UppASD 6.0.2", "known_error": "On oxides and fluorides with a U it was mostly too low, and came within a quarter of the measured ordering temperature for 7 of 9 in our first test but only 1 of 11 in a second, where it gave 0.1 to 2 times the measured one, and it was far too high for a ferromagnetic iodide."}, "notes": ["The couplings are from the energies of collinear orders, with the relaxed crystal held. 23 runs were made, in cells of up to 28 atoms. The k-meshes have 75 to 125 points.", "In a ferrimagnet the Curie–Weiss temperature describes only the susceptibility far above the transition, and says little about the transition itself.", "The Curie–Weiss temperature is much rougher than an ordering temperature, and can have the wrong sign where couplings compete.", "A coupling's neighbours are the number of such pairs that an atom of its first site has, on average.", "With a U the couplings and magnons may still be too strong. Classical spins order too low, which can hide that in the temperature.", "The remaining notes are on the crystal's structure and ground state.", "In our tests on oxides, the gap in r²SCAN with a U missed measured ones by 0.5 eV on average, and was about as often too wide as too narrow.", "r²SCAN+U can choose the wrong magnetic order, or give one to a crystal that really has none."], "caution": "Some of these results are doubtful; see the notes after them.", "structure": {"cell": {"a": 9.823, "b": 9.999, "c": 6.056}, "sites": [["Ti", "16b", 0.027, 0.2547, 0], ["V", "8a", 0, 0, 0.2346], ["O", "16b", 0.1025, 0.3315, 0.2665], ["O", "16b", 0.1226, 0.3312, 0.7272]], "relaxed_in": "r²SCAN+U (U = 1.4 eV on Ti and 1 eV on V)", "starting_structure": "a calculated one from the Alexandria database"}, "values": {"curie_temperature_K": 382, "mean_field_temperature_K": 736, "curie_weiss_temperature_K": -720, "model_keeps_the_order": true, "magnon_bandwidth_meV": 292, "spin_wave_stiffness_meV_Å2": 769, "exchange_stiffness_pJ_per_m": 4.1, "mean_spins_with_what_they_induce_μB": {"Ti": 1.0, "V": 3.0}, "chief_couplings": [{"pair": "Ti–V", "distance_Å": 2.72, "neighbours": 1, "spins": "opposed", "J_meV": -31.1}, {"pair": "Ti–V", "distance_Å": 2.93, "neighbours": 1, "spins": "opposed", "J_meV": -65.3}, {"pair": "Ti–V", "distance_Å": 2.94, "neighbours": 1, "spins": "opposed", "J_meV": -54.5}, {"pair": "Ti–V", "distance_Å": 3.81, "neighbours": 1, "spins": "opposed", "J_meV": 5.2}, {"pair": "V–V", "distance_Å": 3.82, "neighbours": 4, "spins": "parallel", "J_meV": -8.3}]}, "ground_state": {"method": "r²SCAN+U", "program": "dft", "energy_above_hull_meV_per_atom": 49, "magnetic_order": "ferrimagnetic"}, "notes_on_the_results": {"notes": ["They are fitted to E = −Σ J e·e over pairs of unit vectors, so a positive J favours parallel spins. There are 16 couplings, out to 5.3 Å, which take in those of longer bonds. Of the couplings, 11 are too small to tell from none, and taken as none. The fit misses the energies by 4.3 meV per spin, where those energies span 190 meV per spin. With only 7 of the couplings it misses by 5.7, so the others may be standing in for something else, and the results are rough.", "All of one atom's couplings add up to: Ti +146, V +258 meV. In such a sum each counts as positive where it favours this order. In the model, parallel spins lie 194 meV per spin above this order, with the structure held.", "In the model this order is stable against every small turn, so no spiral, canting or other order lies lower.", "The magnons are from linear spin-wave theory without anisotropy. Their stiffness is the geometric mean of three principal values that run from 210 to 2700 meV Å².", "With the same couplings, quantum spins that all had one S would have mean-field and Curie–Weiss temperatures (S + 1)/S times as large as these classical ones. But the model's moments differ in size, and if the real spins do too, no such factor holds.", "The remaining notes are on the crystal's structure and ground state.", "The lowest calculated mixture of competing phases rests on the fitted energy of V, with which that metal's compounds are usually off by 0.1 eV for each of its atoms, and seldom by over 0.3. Alloys and other metal-rich compounds of V are left out in r²SCAN+U, and one of them might lower the mixture."]}, "run_times": {"this_property": ["r²SCAN+U single point, 7 runs (14 atoms, 5×5×5 k-mesh, spin-polarised): 27 s to 1.9 min each on 4 vCPUs (AMD EPYC), summing to 6.8 min.", "r²SCAN+U single point, 16 runs (spin-polarised): from 24 s to 2.6 min (both of those: 28 atoms, 75 k-points) on 16 vCPUs (AMD EPYC), summing to 12 min.", "UppASD, classical Heisenberg Monte Carlo temperature scan with the model's ground state and spin waves (6 spins and 20 couplings per cell, supercells of some thousands of spins): 14 s on 16 vCPUs (AMD EPYC).", "Together these used 3.6 vCPU-hours."]}}